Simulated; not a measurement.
{"material": "amorphous SiO₂/largely crystalline HfO₂ with an oxide layer of Be", "family": "dipole layers between amorphous silica and largely crystalline hafnia", "design": {"dopant": "Be", "codopant": null, "share": 50}, "added_cations_1e14_per_cm2": {"Be": 7.26}, "method": "Learned potentials made this structure. NEP89 quenched the two films, and PET-MAD relaxed them, and then, with every mass set to 25 u, melted the middle of the stack at 5000 K, held it at 3200 K for 4.5 ps, cooled it to 1400 K in 9 ps and then to 100 K, and relaxed it. r²SCAN at 500 eV (PAW, Γ point, dipole correction) then relaxed it for up to 12 steps, towards 0.12 eV/Å. Atoms tagged 0 stayed where the potentials put them, and those tagged 2 moved as one body. The undoped stacks' and crystalline oxides' values were calculated beforehand in the DFT code, with the same PAW files. A threshold shift is the vacuum step of a blank, which is the same stack with a layer of HfO₂, less this stack's.", "check_against_measurements": "This method missed its check: for six elements, differences between mean shifts were 0.32 V off, where 0.25 was allowed and predicting no change gives 0.44. That supports a large change's direction, and not its size. The other quantities are unchecked. No measured shift was compared for Be.", "limits": "There is no silicon channel, gate metal or fixed charge, and the layer was put at the interface by hand. The potentials have no explicit long-range electrostatics. PET-MAD's energies favour large dipoles more than r²SCAN's do, so it probably exaggerates differences between layers. The slab's free faces can set its gap. The melt's height is fixed by an assumed volume for each oxide, which the added thickness mostly repeats.", "note": "This is one small glass. Its step scatters from glass to glass by 0.6 to 1.2 V, depending on the layer, so only the mean of many is a prediction. A state's shares are as the DFT code divides it among the atoms, and another division would give other shares.", "zero_of_the_shifts": "The blank only adds HfO₂ to HfO₂, which should shift nothing, yet its vacuum step lies 0.26 ± 0.05 V from that of the stack with no layer, for an unknown cause. So the zero of these shifts is unsure by about that much, and those from the blank were mostly more negative than the measured ones.", "threshold_shift_of_all_cells_V": {"mean": 0.151, "standard_error": 0.078, "cells": 127, "mean_from_the_stack_with_no_layer": 0.411}, "r2SCAN": {"vacuum_step_hafnia_less_silica_eV": -2.509, "slab_gap_eV": 3.757, "highest_filled_state_shares": {"O": 0.94, "Si": 0.03, "Hf": 0.0, "Be": 0.03}, "lowest_empty_state_shares": {"O": 0.41, "Si": 0.0, "Hf": 0.57, "Be": 0.02}, "threshold_shift_V": 1.363, "largest_force_left_eV_per_angstrom": 0.079, "dopants": {"Be": {"effective_coordination_number": 3.13, "oxygen_bond_angstrom": 1.578, "share_of_its_oxygens_on_Si": 0.38, "share_of_its_oxygens_on_Hf": 0.76}}, "Si_O_Si_bridges": 43, "oxygens_on_one_Si": 10, "O_O_bonds": 0}, "structure_from_the_learned_potentials": {"cell_angstrom": [10.5, 10.5, 28.0], "elements": "O O O O O O O O O Si O O Si Si O Si Si Si O O O O O O O Si O O O O O Si O O O O O O O O O O Si Si Si O Si O O O Si O O O Si Si O O Si Si Si O Si O Si Si O O Si O Si Si O Hf O O Hf Hf Hf O O Hf Hf O O O O Hf O O O O Hf Hf Hf Hf Hf O O O O Hf Hf O O O Hf O Hf O O O Hf Hf O O Hf O O Hf O Hf O O O Hf Hf O O O O O O Hf O O O O O O O O O O Be O O Be O Be O Be Be Be Be Be O O O O", "tags": "0110111011010100010100100010011100100001110011011111110100010000010011112111221212211112112211111122211222221222112122222212122111112212221211111111111111111111", "positions_angstrom": [[2.528, 2.356, 7.977], [4.266, 8.946, 12.943], [9.82, 0.632, 11.019], [9.384, 2.866, 5.705], [2.613, 2.579, 12.581], [10.117, 5.065, 12.466], [10.113, 9.653, 13.146], [5.701, 1.542, 8.363], [4.067, 2.124, 10.379], [1.518, 7.839, 10.102], [9.777, 0.232, 5.974], [0.423, 6.793, 10.664], [1.121, 2.605, 8.751], [9.656, 0.679, 12.667], [4.651, 5.591, 5.435], [5.046, 5.304, 8.589], [5.757, 1.38, 6.75], [9.902, 9.831, 9.997], [10.267, 6.33, 7.79], [8.049, 0.897, 12.924], [6.161, 8.542, 8.092], [0.676, 4.146, 8.595], [6.557, 7.598, 10.522], [8.3, 8.687, 6.423], [2.06, 7.514, 8.575], [2.782, 2.344, 6.359], [2.813, 0.157, 11.51], [6.246, 7.569, 5.649], [6.214, 5.723, 7.557], [9.017, 8.706, 10.708], [0.93, 9.336, 9.996], [9.628, 6.0, 11.234], [2.756, 3.814, 5.671], [6.211, 10.37, 6.275], [6.665, 2.071, 10.784], [10.495, 1.789, 7.91], [9.468, 9.701, 8.429], [2.093, 6.323, 6.266], [4.251, 1.66, 6.137], [4.511, 9.213, 10.111], [1.442, 2.136, 10.255], [2.643, 7.935, 11.263], [6.706, 8.83, 6.595], [8.045, 3.649, 6.291], [3.592, 9.255, 11.457], [5.512, 1.002, 12.905], [3.29, 5.213, 6.253], [7.317, 8.399, 13.03], [10.285, 1.786, 13.655], [4.625, 6.665, 9.342], [2.732, 1.775, 11.22], [5.561, 4.043, 9.447], [6.908, 9.995, 11.115], [8.329, 6.716, 11.871], [1.117, 7.121, 7.304], [6.768, 0.888, 11.888], [1.428, 1.684, 5.71], [7.371, 4.934, 5.463], [9.78, 4.975, 8.556], [9.826, 5.579, 13.963], [6.162, 5.963, 5.952], [6.855, 2.518, 6.314], [9.676, 9.382, 6.858], [8.59, 4.231, 7.731], [10.389, 1.69, 6.278], [5.452, 8.056, 9.464], [3.717, 4.89, 7.784], [0.492, 8.458, 6.613], [7.577, 8.483, 11.391], [9.114, 5.128, 9.994], [5.486, 2.439, 9.716], [10.21, 8.642, 14.406], [3.578, 9.067, 22.565], [5.285, 0.869, 18.192], [8.678, 5.31, 16.852], [9.295, 2.611, 16.296], [1.829, 2.667, 22.135], [1.829, 7.916, 22.132], [10.34, 4.238, 16.961], [7.081, 6.626, 22.501], [6.711, 2.507, 18.271], [3.578, 5.252, 21.034], [5.329, 7.915, 22.133], [1.714, 5.073, 16.75], [6.994, 5.289, 18.959], [4.907, 7.11, 16.152], [2.896, 5.864, 14.462], [0.082, 0.002, 21.034], [0.032, 5.58, 18.767], [2.911, 3.179, 15.29], [0.077, 3.817, 22.558], [5.328, 9.382, 20.745], [1.966, 1.594, 18.476], [5.438, 4.121, 18.368], [4.119, 7.288, 14.298], [0.372, 9.459, 17.407], [6.679, 5.966, 15.774], [7.186, 7.336, 17.174], [0.08, 6.628, 22.501], [3.58, 1.377, 22.507], [1.83, 4.131, 20.743], [7.512, 9.312, 17.019], [4.734, 0.122, 14.448], [8.831, 9.386, 20.741], [1.831, 1.404, 20.553], [8.832, 6.657, 20.547], [8.829, 2.665, 22.128], [0.08, 9.069, 22.559], [8.84, 1.6, 18.201], [7.076, 3.816, 22.554], [5.326, 1.403, 20.547], [7.08, 1.376, 22.498], [8.59, 6.517, 18.444], [1.979, 6.246, 18.392], [5.329, 6.654, 20.55], [3.602, 9.09, 15.524], [5.327, 2.666, 22.128], [8.828, 4.134, 20.74], [8.834, 1.406, 20.545], [0.078, 5.251, 21.033], [1.832, 6.653, 20.55], [7.079, 10.499, 21.032], [0.167, 0.301, 18.929], [3.579, 3.818, 22.561], [0.228, 2.794, 18.37], [7.078, 5.251, 21.033], [3.579, 0.0, 21.039], [3.7, 5.313, 18.885], [0.871, 9.213, 15.386], [1.745, 8.068, 17.856], [9.291, 8.337, 18.027], [3.791, 2.671, 17.93], [1.832, 9.38, 20.741], [8.83, 7.918, 22.129], [7.275, 0.11, 18.729], [3.579, 6.626, 22.505], [0.079, 1.376, 22.505], [5.326, 4.132, 20.739], [6.51, 9.738, 15.211], [7.08, 9.067, 22.558], [5.453, 9.448, 17.526], [10.375, 4.308, 14.855], [5.654, 4.466, 16.469], [9.08, 0.15, 16.907], [2.614, 2.221, 14.03], [0.017, 7.059, 14.144], [3.507, 0.288, 18.971], [4.58, 8.553, 16.64], [1.79, 0.453, 16.881], [7.397, 6.726, 13.182], [5.911, 6.408, 13.897], [2.251, 10.182, 15.48], [3.884, 2.515, 16.287], [9.844, 2.687, 14.792], [2.531, 4.706, 15.373], [7.579, 9.201, 14.27], [4.89, 1.318, 16.161], [8.767, 8.729, 15.18], [8.229, 5.829, 14.292], [2.811, 0.711, 14.435]]}, "structure_after_r2SCAN": {"cell_angstrom": [10.5, 10.5, 28.0], "elements": "O O O O O O O O O Si O O Si Si O Si Si Si O O O O O O O Si O O O O O Si O O O O O O O O O O Si Si Si O Si O O O Si O O O Si Si O O Si Si Si O Si O Si Si O O Si O Si Si O Hf O O Hf Hf Hf O O Hf Hf O O O O Hf O O O O Hf Hf Hf Hf Hf O O O O Hf Hf O O O Hf O Hf O O O Hf Hf O O Hf O O Hf O Hf O O O Hf Hf O O O O O O Hf O O O O O O O O O O Be O O Be O Be O Be Be Be Be Be O O O O", "tags": "0110111011010100010100100010011100100001110011011111110100010000010011112111221212211112112211111122211222221222112122222212122111112212221211111111111111111111", "positions_angstrom": [[2.528, 2.356, 7.977], [4.373, 8.977, 12.914], [9.864, 0.685, 10.961], [9.384, 2.866, 5.705], [2.684, 2.633, 12.57], [10.247, 5.094, 12.438], [10.283, 9.722, 13.084], [5.701, 1.542, 8.363], [4.131, 2.123, 10.393], [1.55, 7.875, 10.093], [9.777, 0.232, 5.974], [0.456, 6.823, 10.63], [1.121, 2.605, 8.751], [9.752, 0.726, 12.608], [4.651, 5.591, 5.435], [5.046, 5.304, 8.589], [5.757, 1.38, 6.75], [9.945, 9.86, 9.972], [10.267, 6.33, 7.79], [8.137, 0.856, 12.884], [6.161, 8.542, 8.092], [0.676, 4.146, 8.595], [6.606, 7.609, 10.514], [8.3, 8.687, 6.423], [2.06, 7.514, 8.575], [2.782, 2.344, 6.359], [2.86, 0.189, 11.527], [6.246, 7.569, 5.649], [6.214, 5.723, 7.557], [9.086, 8.742, 10.723], [0.975, 9.377, 9.968], [9.694, 6.001, 11.209], [2.756, 3.814, 5.671], [6.211, 10.37, 6.275], [6.753, 2.093, 10.74], [10.495, 1.789, 7.91], [9.468, 9.701, 8.429], [2.093, 6.323, 6.266], [4.251, 1.66, 6.137], [4.545, 9.216, 10.112], [1.486, 2.158, 10.26], [2.655, 7.984, 11.278], [6.706, 8.83, 6.595], [8.045, 3.649, 6.291], [3.634, 9.285, 11.454], [5.617, 1.05, 12.86], [3.29, 5.213, 6.253], [7.429, 8.431, 13.009], [10.347, 1.856, 13.585], [4.644, 6.658, 9.371], [2.782, 1.807, 11.214], [5.58, 4.052, 9.446], [6.952, 10.007, 11.068], [8.404, 6.719, 11.845], [1.117, 7.121, 7.304], [6.861, 0.905, 11.833], [1.428, 1.684, 5.71], [7.371, 4.934, 5.463], [9.78, 4.975, 8.556], [10.026, 5.643, 13.927], [6.162, 5.963, 5.952], [6.855, 2.518, 6.314], [9.676, 9.382, 6.858], [8.59, 4.231, 7.731], [10.389, 1.69, 6.278], [5.477, 8.049, 9.466], [3.717, 4.89, 7.784], [0.492, 8.458, 6.613], [7.634, 8.504, 11.361], [9.144, 5.104, 10.008], [5.533, 2.45, 9.705], [10.406, 8.71, 14.337], [3.864, 9.107, 22.521], [5.545, 0.908, 18.133], [8.952, 5.365, 16.822], [9.51, 2.668, 16.26], [2.115, 2.706, 22.091], [2.115, 7.955, 22.089], [10.594, 4.277, 16.919], [7.366, 6.666, 22.458], [6.989, 2.542, 18.235], [3.864, 5.291, 20.991], [5.615, 7.954, 22.09], [1.967, 5.113, 16.707], [7.272, 5.323, 18.921], [5.146, 7.172, 16.102], [3.096, 5.906, 14.421], [0.368, 0.041, 20.99], [0.308, 5.612, 18.729], [3.17, 3.231, 15.259], [0.362, 3.857, 22.515], [5.614, 9.421, 20.702], [2.224, 1.618, 18.429], [5.707, 4.162, 18.339], [4.325, 7.315, 14.25], [0.632, 9.493, 17.355], [6.896, 6.023, 15.742], [7.429, 7.38, 17.161], [0.366, 6.667, 22.457], [3.866, 1.417, 22.464], [2.115, 4.17, 20.699], [7.76, 9.349, 16.95], [4.929, 0.154, 14.424], [9.117, 9.425, 20.698], [2.117, 1.444, 20.509], [9.118, 6.696, 20.503], [9.115, 2.704, 22.084], [0.366, 9.108, 22.515], [9.077, 1.646, 18.145], [7.362, 3.855, 22.51], [5.612, 1.442, 20.503], [7.366, 1.415, 22.454], [8.859, 6.564, 18.396], [2.249, 6.281, 18.345], [5.615, 6.693, 20.506], [3.809, 9.132, 15.5], [5.613, 2.705, 22.084], [9.114, 4.174, 20.696], [9.12, 1.445, 20.502], [0.364, 5.29, 20.989], [2.117, 6.692, 20.506], [7.365, 10.539, 20.988], [0.47, 0.31, 18.895], [3.865, 3.858, 22.517], [0.476, 2.817, 18.32], [7.364, 5.29, 20.989], [3.865, 0.04, 20.995], [3.97, 5.349, 18.85], [1.073, 9.276, 15.321], [2.009, 8.095, 17.799], [9.562, 8.369, 17.951], [4.051, 2.716, 17.901], [2.118, 9.419, 20.697], [9.116, 7.957, 22.086], [7.536, 0.14, 18.686], [3.865, 6.666, 22.461], [0.365, 1.416, 22.461], [5.612, 4.172, 20.695], [6.719, 9.798, 15.17], [7.365, 9.106, 22.514], [5.702, 9.494, 17.473], [10.591, 4.376, 14.82], [5.911, 4.508, 16.45], [9.343, 0.192, 16.873], [2.831, 2.273, 14.004], [0.222, 7.126, 14.081], [3.777, 0.329, 18.927], [4.806, 8.604, 16.597], [2.043, 0.491, 16.834], [7.55, 6.752, 13.165], [6.1, 6.407, 13.869], [2.472, 10.223, 15.432], [4.149, 2.581, 16.259], [10.014, 2.762, 14.741], [2.769, 4.746, 15.335], [7.77, 9.279, 14.199], [5.135, 1.376, 16.122], [8.963, 8.79, 15.112], [8.44, 5.906, 14.288], [3.023, 0.772, 14.415]]}, "run_times": ["melt and quench of 2 cells with the learned potential PET-MAD, 64 runs (160 atoms): 2,552 to 5,423 s each on 4 vCPUs (AMD EPYC, Intel Xeon).", "r²SCAN relaxation, 127 runs (160 atoms): 100 to 763 s each on 16 vCPUs (AMD EPYC, Intel Xeon).", "HSE06 single point, 4 runs (160 atoms): 381 to 795 s each on 16 vCPUs (AMD EPYC, Intel Xeon)."]}